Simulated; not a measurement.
{"formula": "Li5AsS4Br2", "space_group": "Amm2", "property": "effective masses", "method": {"name": "r²SCAN without spin–orbit coupling or phonons, as the bare bands' conductivity masses, averaged over each edge's carriers at 300 K", "program": "The DFT code and BoltzTraP2 26.3.1", "known_error": "In our tests against HSE06 with spin–orbit coupling, r²SCAN's mean masses were 8% off for the electrons of 12 semiconductors and 13% off for the holes of nine, which were mostly too light."}, "notes": ["A carrier's mass is the harmonic mean over directions.", "The distance to the next band is the least at one k-point, among the states within 0.1 eV of the edge.", "Coordinates of k are in the reciprocal axes of the conventional cell.", "The remaining notes are on the crystal's structure and ground state.", "The gap in r²SCAN is typically 20 to 30% too narrow, by our tests."], "structure": {"cell": {"a": 7.452, "b": 10.695, "c": 6.162}, "sites": [["Li", "2a", 0, 0, 0], ["Li", "8f", 0.2653, 0.1888, 0.48], ["As", "2b", 0.5, 0, 0.0268], ["S", "4c", 0.265, 0, 0.2372], ["S", "4e", 0.5, 0.166, 0.8193], ["Br", "4d", 0, 0.1729, 0.7343]], "relaxed_in": "r²SCAN", "starting_structure": "a calculated one, made by putting other elements into a structure from the Materials Project or the Crystallography Open Database and relaxing it with the learned potential PET-OMat"}, "values": {"electron_mass_mₑ": 1.4, "electron_masses_by_direction_mₑ": {"along b": 0.79, "along a": 1.6, "along c": 4.0}, "electron_density_of_states_mass_mₑ": 1.7, "effective_density_of_conduction_states_at_300_K_per_cm3": 5.3e+19, "conduction_bottom_at": "zone-boundary point k = (0, 1, 0)", "distance_to_the_next_conduction_band_eV": 1.86, "hole_mass_mₑ": 1.9, "hole_masses_by_direction_mₑ": {"along b": 0.88, "along c": 3.9, "along a": 5.7}, "hole_density_of_states_mass_mₑ": 2.9, "effective_density_of_valence_states_at_300_K_per_cm3": 1.2e+20, "valence_top_at": "zone-boundary point k = (0.5, 1, 0)", "distance_to_the_next_valence_band_eV": 0.12}, "ground_state": {"method": "r²SCAN", "program": "dft", "energy_above_hull_meV_per_atom": 24, "magnetic_order": "none"}, "run_times": {"this_property": ["r²SCAN single point with band energies (12 atoms, 45 k-points, bands at 51 k-points): 33 s on 4 vCPUs (Intel Xeon).", "r²SCAN single point with band energies, 4 runs (12 atoms, 45 k-points): from 14 s (bands at 248 k-points) to 23 s (bands at 320 k-points) on 16 vCPUs (Intel Xeon), summing to 73 s.", "BoltzTraP2, band interpolation and Boltzmann transport (12 atoms, 5 bands, 518 irreducible k-points): 6 s on 4 vCPUs (AMD EPYC).", "Together these used 22 vCPU-minutes."]}}